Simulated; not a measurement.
{"formula": "GeTe", "space_group": "R3m", "property": "point defect", "of": {"defect": "Sb on Te's site"}, "method": {"name": "HSE06 supercell at one k-point, with the atoms relaxed from where r²SCAN+rVV10 left them after a search in PBEsol, and corrected for its size, with r²SCAN+rVV10's changes of energy in a larger supercell of 100 atoms", "program": "VASP 6.6.1, with our DFT code for the band gap and the permittivities, and pydefect 0.10.1 for the correction", "known_error": "Only two deep acceptors' levels were checked, which were 0.06 and 0.13 eV deeper than measured; those tests had no larger supercell and no relaxation in the hybrid."}, "notes": ["Charges from +1 to −1 were calculated, in a supercell of 50 atoms whose images lie 10.8 Å apart. There, at one mean-value k-point, away from Γ, VASP relaxed 14 defect structures with PBEsol, and then, with r²SCAN+rVV10, the best at each charge that the defect held. A relaxation stops, often at its first step in the second functional, once it is predicted to gain under 4 meV more in the first or 8 meV in the second, and that gain is counted. One that runs out of steps may have up to 50 meV left. The size correction (after Kumagai and Oba) uses a static permittivity of 39 to 104 by axis.", "Only the nearest neighbours are listed, so longer bonds may be left out.", "A shallow level's depth isn't the hybrid's own, since the model takes its mass and permittivity from the study in r²SCAN.", "The remaining notes are on the crystal's structure and ground state.", "A real form can lie above another if it is made at high pressure or temperature. DFT can also misrank two forms, as r²SCAN puts rutile above anatase, and hcp Co above bcc.", "Without spin–orbit coupling, a narrow gap in r²SCAN+rVV10 of a compound of Sb, Te, Hg or Tl can be too wide as well as too narrow."], "caution": "The crystal's structure or ground state is in some doubt; see the notes after the results.", "structure": {"cell": {"a": 4.172, "c": 10.81}, "sites": [["Ge", "3a", 0, 0, 0], ["Te", "3a", 0, 0, 0.4677]], "relaxed_in": "r²SCAN+rVV10", "starting_structure": "a calculated one from the Materials Project"}, "values": {"host_band_gap_eV": 0.73, "stable_charges": [0, -1], "transition_levels": [{"charges": "0/-1", "above_valence_band_eV": 0.0, "below_conduction_band_eV": 0.73, "kind": "shallow acceptor"}]}, "ground_state": {"method": "r²SCAN+rVV10", "program": "our DFT code", "energy_above_hull_meV_per_atom": 24, "magnetic_order": "none"}, "notes_on_the_results": {"notes": ["VASP then relaxed the perfect cell and two of the defect's structures in HSE06, on the same lattice but without dispersion forces. The perfect cell's atoms moved by up to 0.01 Å, which gained 0.02 eV, and the defect's structures were given the same moves beforehand. The valence-band top is the perfect cell's highest level, moved by r²SCAN's step from its k-point to the true top, and the gap of 0.7 eV is HSE06's by our DFT code. These values leave out spin–orbit coupling, which narrows the ground state's gap by 0.08 eV.", "With r²SCAN+rVV10, VASP also relaxed the states that are stable or nearly so in a larger supercell, of 100 atoms whose images lie 14.0 Å apart, and corrected them likewise. That changed their energies by +0.04 eV at −1. HSE06 wasn't run in that cell, and its energies at those charges are given the same changes.", "As the Fermi level rises through the gap, the defect's charge goes from 0 to −1. (0/−1) is shallow: no deeper state of its hole was found, and a hydrogen-like model with a calculated band mass of 0.18 free-electron masses binds it by under 0.01 eV. No positive state was found to be stable in the gap.", "Counting from the valence-band top, the study from r²SCAN+rVV10's energies, in the same gap, has (0/−1) shallow, under 0.01 eV from the valence-band top by a hydrogen-like model.", "At a charge of −1, it has 6 Ge at 2.75 to 3.07 Å, where Te had 6 Ge at 2.80 to 3.24 Å.", "The defect's own relaxation in HSE06 gained 0.00 eV at 0 and 0.00 eV at −1.", "The remaining notes are on the crystal's structure and ground state.", "The crystal lies 24 meV per atom above another structure of this formula, one from Alexandria in space group R-3m, whose strongest bonds, judged by their lengths, form layers."]}, "run_times": {"this_property": ["Our DFT code, r²SCAN single point, 2 runs (2 atoms): 4 s (9×9×9 k-mesh) and 7 s (196 k-points) on 4 vCPUs (Intel Xeon).", "Our DFT code, r²SCAN single point with band energies, 4 runs (2 atoms): from 4 s (432 k-points, bands at 45 k-points) to 12 s (432 k-points, bands at 249 k-points) on 4 vCPUs, summing to 24 s.", "Our DFT code, HSE06 single point with band energies (2 atoms, 7×7×7 k-mesh, bands at 8 k-points): 24 s on 16 vCPUs (AMD EPYC).", "Our DFT code, r²SCAN DFPT Γ-point phonons, permittivity and Born charges with their ground state (2 atoms, 9×9×9 k-mesh, 18×18×18 k-mesh for the density and further k-points of its own for the field's response): 2.0 min on 4 vCPUs (AMD EPYC).", "pydefect, finite-size charge corrections, 15 runs: 2 to 3 s each on 4 vCPUs, summing to 31 s.", "Its runs, timed or not, include those on the perfect crystal, and the semilocal search for the defect's structures."]}}